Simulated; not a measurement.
{"formula": "CoFePaO6", "space_group": "P4_2nm", "property": "band gap", "method": {"name": "HSE06, without phonons or spin–orbit coupling, but for the values that name the coupling", "program": "dft", "known_error": "In our tests on 44 magnetic insulators of 3d metals, HSE06 missed the measured gap, mostly an edge of absorption, by 0.7 eV on average, and was usually too wide."}, "notes": ["The least direct gap is taken within one spin.", "That is with the moments along c, and is only an estimate, since a magnet's band edges may be other states in the two methods.", "The remaining notes are on the crystal's structure and ground state.", "Few compounds of Pa have been made, so a missing competing phase is likelier than usual.", "r²SCAN+U can choose the wrong magnetic order, or give one to a crystal that really has none."], "caution": "Some of these results are doubtful; see the notes after them.", "structure": {"cell": {"a": 4.7, "c": 9.365}, "sites": [["Co", "2a", 0, 0, 0], ["Fe", "2a", 0, 0, 0.3336], ["Pa", "2a", 0, 0, 0.6678], ["O", "4c", 0.1763, 0.1763, 0.1593], ["O", "4c", 0.1977, 0.1977, 0.8501], ["O", "4c", 0.2125, 0.2125, 0.492]], "relaxed_in": "r²SCAN+U (U = 2.3 eV on Co and 2.5 eV on Fe)", "starting_structure": "a calculated one from the Alexandria database"}, "values": {"band_gap_eV": 1.68, "gap_type": "indirect", "valence_top_at": "Z", "conduction_bottom_at": "Γ", "least_direct_gap_eV": 1.78, "least_direct_gap_at": "Γ", "band_gap_with_spin_orbit_eV": 1.67, "sizes_of_the_largest_moments_within_atomic_spheres_μB": {"Fe": 4.01, "Co": 1.23}}, "ground_state": {"method": "r²SCAN+U", "program": "dft", "energy_above_hull_meV_per_atom": 171, "band_gap_eV": 0.65, "band_gap_with_spin_orbit_eV": 0.64, "magnetic_order": "ferromagnetic"}, "notes_on_the_results": {"notes": ["Both edges belong to the majority spin.", "HSE06's state is the lower of two that were found with the d or f orbitals filled differently, by 70 meV per atom.", "The gap with spin–orbit coupling is HSE06's, less the 0.01 eV that the coupling takes from the gap in r²SCAN+U on this structure."]}, "run_times": {"this_property": ["HSE06 single point with band energies, 2 runs (18 atoms, 75 k-points, bands at 5 k-points, spin-polarised): 5.7 to 5.9 min each on 16 vCPUs (Intel Xeon).", "PBEsol+U single point, 6 runs (18 atoms, 18 k-points, spin-polarised): 15 to 36 s each on 4 vCPUs (Intel Xeon), summing to 2.1 min.", "PBEsol+U search for the lowest filling of the orbitals (18 atoms, 18 k-points, spin-polarised, light settings): 2.3 min on 4 vCPUs (Intel Xeon).", "Together these used 3.4 vCPU-hours."]}}